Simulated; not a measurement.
{"material": "amorphous Si₄₅Li₂₉La₁₇B₉ oxide", "family": "silicate glasses and oxynitrides", "design": {"base": "Si", "second": "B", "second_percent": 9, "third": "La", "third_percent": 17, "fourth": "Li", "fourth_percent": 29, "nitrogen": 0}, "nominal_atomic_percent": {"B": 3.7, "La": 6.98, "Li": 11.91, "O": 58.93, "Si": 18.48}, "method": "One cell of this glass, which learned potentials quenched from the melt and DFT then relaxed. One cell's values scatter about the glass's. Springs kept the hot anions from pairing. So fast a quench leaves more disorder than a real glass has, and the composition may really crystallise or unmix. VASP then calculated the cells in r²SCAN+rVV10 at one k-point, without spin. A cell counts as relaxed if no force is over 0.15 eV/Å. A learned potential proposes how the ions follow a strain or a field, and directions in which it slides are pinned. That can leave one cell's modulus a fifth too high. The moduli are Voigt's averages, an upper bound. Neighbours are counted within 1.32 times the cation's usual distance to its three nearest anions, and their means are over the cations. The mean bond length averages each kind of bond's median. The formation energy is from the elements' crystals and molecules, whose runs had their own cutoff and k-meshes, with no correction. The electrons' responses are plain r²SCAN's. The spectrum is of independent electrons on a finer mesh, with the empty bands raised by HSE06's shift. Tauc's line is fitted where α is 30,000 to 200,000 per cm, and no gap is given where it ends well below the cells' lowest transitions. The index is at 633 nm, from ε∞ in a finite field, with that spectrum's dispersion.", "check_against_measurements": {"summary": "Against measurements on dense films and bulk glasses of oxides and oxynitrides, this method's mean error, and its root-mean-square error in a change, were: density 1% low and 5% (45 cases); Young's modulus 18% low and 21% (29 cases); index 1% high and 3% (34 cases); dielectric constant κ 3% low and 37% (76 cases); Tauc gap 13% low and 23% (31 cases, and 1 with no value). Over amorphous materials of all sorts, they were 1% high and 2% for 50 bond lengths, and 1% high and 13% for 53 coordination numbers. No formation energy or thermal conductivity was compared.", "properties": {"density": {"bar": "met", "least_change_taken_as_resolved": "12%"}, "Young's modulus": {"bar": "missed, with an error in a change of 21% (23% among films), against a bar of 11% and 64% for predicting no change", "least_change_taken_as_resolved": "26%"}, "refractive index": {"bar": "missed, with an error in a change of 4.1% among films, against a bar of 3.5% and 19% for predicting no change", "least_change_taken_as_resolved": "7%"}, "dielectric constant κ": {"bar": "missed, with an error in a change of 37% (45% among films), against a bar of 15% and 90% for predicting no change", "least_change_taken_as_resolved": "57%"}, "Tauc gap": {"bar": "missed, with an error in a change of 23%, against a bar of 9% and 39% for predicting no change", "least_change_taken_as_resolved": "26%"}, "mean bond length": {"bar": "missed, with an error in a change of 2.7% among films, against a bar of 2% and 22% for predicting no change", "least_change_taken_as_resolved": "4%"}, "mean coordination number": {"bar": "missed, with an error in a change of 13% (15% among films), against a bar of 10% and 69% for predicting no change", "least_change_taken_as_resolved": "17%"}}}, "atoms_in_the_cell": {"B": 3, "La": 7, "Li": 12, "O": 57, "Si": 18}, "density_g_per_cm3": 3.467, "youngs_modulus_gpa": 74.978, "mean_coordination": 4.475, "mean_bond_length_angstrom": 1.954, "formation_energy_ev_per_atom": -3.023, "bulk_modulus_gpa": 59.316, "shear_modulus_gpa": 29.076, "failures": [], "structure_from_the_learned_potential": {"cubic_cell_side_angstrom": 10.642, "positions_angstrom": {"B": [[4.014, 0.93, 1.007], [9.367, 4.332, 3.379], [8.564, 5.763, 10.451]], "La": [[8.08, 7.736, 7.786], [6.721, 9.854, 4.442], [1.121, 6.671, 2.43], [7.525, 0.365, 10.298], [0.739, 1.125, 0.582], [2.087, 2.756, 3.684], [2.284, 3.857, 7.855]], "Li": [[0.76, 0.725, 6.161], [8.399, 7.996, 1.949], [4.307, 4.748, 0.475], [8.068, 1.925, 4.348], [5.495, 2.228, 5.161], [9.228, 7.034, 4.293], [9.365, 3.434, 8.935], [3.231, 6.955, 7.523], [7.237, 5.787, 2.247], [2.489, 8.645, 10.265], [6.025, 10.163, 7.533], [0.22, 6.352, 9.386]], "O": [[2.739, 9.72, 6.584], [6.419, 7.892, 5.907], [3.441, 1.449, 7.738], [5.749, 0.788, 8.865], [0.613, 5.631, 0.461], [8.227, 6.464, 0.88], [1.298, 3.257, 1.5], [1.67, 7.523, 5.855], [4.29, 2.134, 1.805], [8.406, 4.065, 2.411], [9.535, 3.253, 4.246], [1.085, 5.788, 7.666], [9.122, 4.108, 6.819], [9.008, 6.231, 9.253], [0.432, 0.453, 2.81], [3.607, 7.761, 9.134], [10.5, 0.025, 7.752], [7.338, 7.263, 3.58], [4.099, 3.535, 4.693], [6.769, 4.73, 7.819], [5.05, 0.305, 5.919], [2.523, 1.211, 5.312], [9.71, 7.013, 6.11], [7.054, 2.786, 5.888], [4.125, 5.262, 7.457], [4.761, 9.218, 2.815], [6.19, 8.42, 8.894], [5.479, 4.283, 2.598], [2.529, 8.297, 1.486], [5.168, 0.042, 0.776], [3.505, 1.354, 10.332], [0.436, 9.807, 5.136], [1.065, 9.814, 9.972], [9.672, 1.628, 6.128], [6.712, 2.696, 0.978], [9.093, 9.39, 9.504], [8.476, 4.3, 10.448], [8.609, 1.634, 8.601], [8.782, 10.581, 4.055], [4.846, 3.289, 8.996], [6.348, 1.711, 3.457], [7.35, 5.411, 5.403], [0.271, 8.093, 8.127], [0.593, 3.264, 9.62], [2.565, 9.042, 3.948], [10.15, 8.48, 3.038], [2.767, 4.497, 10.176], [2.941, 5.147, 3.057], [10.032, 5.464, 3.504], [5.41, 5.864, 9.711], [9.117, 1.9, 0.825], [7.929, 10.253, 6.898], [5.025, 6.147, 4.405], [7.199, 9.489, 1.727], [2.954, 0.218, 1.784], [5.256, 7.932, 0.622], [0.946, 3.418, 5.849]], "Si": [[5.743, 2.641, 2.318], [3.528, 0.519, 6.346], [5.655, 9.259, 1.436], [7.485, 4.175, 6.462], [4.464, 1.677, 9.037], [10.233, 9.996, 3.658], [1.314, 4.196, 0.145], [0.456, 7.018, 6.864], [1.856, 9.067, 5.381], [10.587, 9.496, 8.896], [9.015, 0.721, 7.355], [8.275, 3.245, 1.006], [10.017, 3.192, 5.82], [5.077, 7.54, 9.672], [6.505, 6.689, 4.836], [4.365, 4.822, 3.756], [5.279, 4.798, 8.457], [3.135, 9.376, 2.478]]}}, "structure_relaxed_by_dft": {"cubic_cell_side_angstrom": 10.627, "positions_angstrom": {"B": [[3.993, 0.948, 1.009], [9.377, 4.322, 3.359], [8.525, 5.751, 10.434]], "La": [[8.09, 7.747, 7.781], [6.718, 9.854, 4.449], [1.128, 6.691, 2.432], [7.5, 0.351, 10.289], [0.737, 1.108, 0.559], [2.11, 2.684, 3.641], [2.299, 3.848, 7.865]], "Li": [[0.777, 0.782, 6.159], [8.363, 7.981, 1.933], [4.284, 4.86, 0.572], [8.078, 1.927, 4.303], [5.476, 2.226, 5.16], [9.198, 7.036, 4.265], [9.353, 3.438, 8.903], [3.253, 6.961, 7.469], [7.17, 5.762, 2.262], [2.531, 8.636, 10.224], [6.009, 10.082, 7.539], [0.212, 6.328, 9.373]], "O": [[2.737, 9.667, 6.588], [6.385, 7.892, 5.931], [3.421, 1.429, 7.718], [5.729, 0.76, 8.856], [0.597, 5.619, 0.477], [8.14, 6.445, 0.87], [1.275, 3.236, 1.503], [1.643, 7.498, 5.822], [4.268, 2.165, 1.787], [8.401, 4.036, 2.409], [9.579, 3.247, 4.225], [1.066, 5.763, 7.649], [9.126, 4.104, 6.798], [8.983, 6.23, 9.24], [0.457, 0.467, 2.813], [3.643, 7.755, 9.092], [10.513, 0.05, 7.735], [7.297, 7.272, 3.587], [4.096, 3.52, 4.66], [6.774, 4.691, 7.827], [5.057, 0.274, 5.928], [2.546, 1.141, 5.265], [9.668, 6.996, 6.09], [7.063, 2.775, 5.861], [4.139, 5.256, 7.449], [4.732, 9.215, 2.828], [6.227, 8.432, 8.939], [5.483, 4.303, 2.583], [2.517, 8.319, 1.47], [5.14, 0.048, 0.79], [3.474, 1.342, 10.312], [0.41, 9.81, 5.149], [1.131, 9.81, 9.918], [9.634, 1.616, 6.103], [6.702, 2.688, 0.962], [9.128, 9.414, 9.519], [8.481, 4.284, 10.428], [8.599, 1.634, 8.595], [8.764, 10.614, 4.019], [4.826, 3.265, 8.972], [6.319, 1.713, 3.444], [7.323, 5.41, 5.407], [0.255, 8.083, 8.091], [0.617, 3.26, 9.605], [2.519, 9.023, 3.937], [10.131, 8.489, 3.041], [2.785, 4.504, 10.198], [2.94, 5.147, 3.008], [10.024, 5.469, 3.478], [5.426, 5.851, 9.711], [9.108, 1.875, 0.811], [7.937, 10.213, 6.896], [4.989, 6.15, 4.417], [7.178, 9.474, 1.717], [2.934, 0.263, 1.82], [5.218, 7.908, 0.647], [0.976, 3.332, 5.876]], "Si": [[5.728, 2.655, 2.302], [3.528, 0.481, 6.342], [5.629, 9.243, 1.446], [7.483, 4.164, 6.453], [4.447, 1.658, 9.02], [10.217, 10.009, 3.659], [1.322, 4.193, 0.162], [0.438, 6.99, 6.84], [1.827, 9.054, 5.38], [10.609, 9.494, 8.869], [9.007, 0.72, 7.347], [8.268, 3.228, 0.997], [10.019, 3.172, 5.807], [5.099, 7.525, 9.673], [6.472, 6.689, 4.852], [4.351, 4.824, 3.741], [5.282, 4.776, 8.462], [3.108, 9.389, 2.485]]}}, "run_times": ["melt and quench on the learned potential PET-MAD-S 1.6 (with VASP's single points, to correct its pressure), 6 runs (97 to 104 atoms): 6,857 to 7,786 s each on 4 vCPUs (AMD EPYC).", "r²SCAN+rVV10 relaxation in VASP, 6 runs (97 to 104 atoms): 276 to 689 s each on 16 vCPUs (AMD EPYC, Intel Xeon).", "r²SCAN response to a field in VASP, 4 runs (98 to 104 atoms): 1,065 to 2,296 s each on 16 vCPUs (AMD EPYC, Intel Xeon).", "r²SCAN+rVV10 force constants in VASP, 4 runs (98 to 104 atoms): 518 to 803 s each on 16 vCPUs (AMD EPYC, Intel Xeon).", "r²SCAN+rVV10 elastic constants in VASP, 5 runs (97 to 104 atoms): 1,026 to 1,355 s each on 16 vCPUs (AMD EPYC, Intel Xeon).", "HSE06 levels in VASP, 4 runs (98 to 104 atoms): 147 to 265 s each on 16 vCPUs (AMD EPYC, Intel Xeon).", "r²SCAN optical spectrum in VASP, 4 runs (98 to 104 atoms): 458 to 1,405 s each on 16 vCPUs (AMD EPYC, Intel Xeon).", "r²SCAN response to a field in VASP (again, by damped steps, as the Born charges had missed their sum rule), 2 runs (98 to 104 atoms): 2,049 to 2,329 s each on 16 vCPUs (AMD EPYC).", "r²SCAN+rVV10 elastic constants in VASP, with no result: 1,503 s on 16 vCPUs (AMD EPYC)."]}